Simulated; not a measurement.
{"formula": "HgZnS2", "space_group": "P-4m2", "property": "lattice thermal conductivity", "of": {"temperature_K": 300}, "method": {"name": "the phonons' Boltzmann equation with three-phonon, four-phonon and isotope scattering, and wave-like tunnelling between branches, on forces from r²SCAN", "program": "The DFT code, phono3py 4.13 and FourPhonon 1.3, with our own scripts for the force constants", "known_error": "In our test of r²SCAN near 300 K on 44 crystals that are bonded in three dimensions, it lay typically 13% above single crystals' measured values and 50% above polycrystals', and one in ten was off by a factor of 2."}, "notes": ["Hg and Zn are ordered here on sites with like surroundings, over which a real sample may mix them at random. The conductivity is the ordered model's. Scattering by disorder is left out, so the disordered alloy's may be several times lower, above all where it mixes unlike masses.", "The conductivity is a mean over directions, for the perfect lattice as it is at 0 K, whether or not that survives to this temperature.", "The force constants were fitted to the forces in 128 randomly displaced supercells, with Born charges found by perturbation theory with r²SCAN.", "The strongest bonds set the cubic forces' share, which says little of a loosely held atom.", "The carriers' medians are weighted by the heat that each mode carries, and that of the free path needn't be the product of the other two. These medians follow whichever modes still carry the heat, so more scattering can raise them.", "The carriers' speed along a direction is only its part that way, and the figures that name no direction are of the mean.", "Branches are counted from the lowest at each wavevector.", "The phonons' mesh has 3,757 wavevectors, and a listed mode's share of the heat is that of all its equivalent wavevectors together. The modes nearest Γ also stand for the longer waves that the mesh misses, so their shares, and those of the lowest frequencies, depend on the mesh. The four-phonon rates are sampled at random, so the lifetime and share of a mode that is scattered mostly that way can be far off.", "Tunnelling between branches is in the conductivity, and is left out of the shares of the heat and of the medians.", "The grains' walls are taken to scatter every phonon. The values by axis within one grain have the bulk crystal's tunnelling.", "Wavevectors q are in the reciprocal axes of the conventional cell.", "The values leave out spin–orbit coupling."], "caution": "The crystal's structure or ground state is in some doubt; see the notes after the results.", "values": {"conductivity_W_per_m_K": 2.4, "conductivity_by_axis_W_per_m_K": {"a": 2.9, "b": 2.9, "c": 1.3}, "isotopically_pure_conductivity_W_per_m_K": 2.4, "conductivity_in_100_nm_grains_W_per_m_K": 1.9, "conductivity_by_axis_within_one_100_nm_grain_W_per_m_K": {"a": 2.4, "b": 2.4, "c": 0.92}, "frequency_below_which_heat_is_carried_in_100_nm_grains_cm-1": {"50%": 69, "90%": 140}, "percent_of_heat_by_the_lowest_three_branches_in_100_nm_grains": 36, "lattice_thermal_diffusivity_mm2_per_s": 1.4, "isochoric_heat_capacity_MJ_per_m3_K": 1.7, "heat_carriers": {"median_free_path_nm": 10, "median_speed_km_per_s": 1.9, "median_lifetime_ps": 5.2, "percent_of_heat_capacity_that_carries_half_the_heat": 4.3}, "heat_carriers_along_the_best_direction": {"median_speed_km_per_s": 1.7, "median_lifetime_ps": 4.7, "percent_of_heat_capacity_that_carries_half_the_heat": 2.2}, "heat_carriers_along_the_worst_direction": {"median_speed_km_per_s": 1.2, "median_lifetime_ps": 13, "percent_of_heat_capacity_that_carries_half_the_heat": 0.42}, "frequency_below_which_heat_is_carried_cm-1": {"50%": 64, "90%": 132}, "percent_of_heat_by_frequency_cm-1": {"0 to 20": 17, "20 to 40": 19, "40 to 60": 11, "60 to 80": 20, "80 to 100": 12, "100 to 120": 7, "120 to 140": 5, "140 to 160": 4, "over 160": 4}, "percent_of_heat_by_branch": {"1": 9, "2": 21, "3": 15, "4": 25, "5": 24, "6": 2, "7 to 12": 4}, "modes_that_carry_the_most_heat": [{"branch": 3, "at": "q = (0, 0, 1/13)", "equivalent_wavevectors": 2, "frequency_cm-1": 17, "speed_km_per_s": 3.8, "lifetime_ps": 120, "percent_of_heat": 3.2}, {"branch": 3, "at": "q = (1/17, 0, 0)", "equivalent_wavevectors": 4, "frequency_cm-1": 20, "speed_km_per_s": 3.5, "lifetime_ps": 41, "percent_of_heat": 2.1}, {"branch": 1, "at": "q = (1/17, 0, 0)", "equivalent_wavevectors": 4, "frequency_cm-1": 7, "speed_km_per_s": 1.4, "lifetime_ps": 260, "percent_of_heat": 2.1}, {"branch": 3, "at": "q = (1/17, 0, 1/13)", "equivalent_wavevectors": 8, "frequency_cm-1": 28, "speed_km_per_s": 3.4, "lifetime_ps": 21, "percent_of_heat": 1.7}, {"branch": 2, "at": "q = (1/17, 0, 0)", "equivalent_wavevectors": 4, "frequency_cm-1": 12, "speed_km_per_s": 2.5, "lifetime_ps": 59, "percent_of_heat": 1.6}, {"branch": 2, "at": "q = (1/17, 1/17, 0)", "equivalent_wavevectors": 4, "frequency_cm-1": 16, "speed_km_per_s": 2.0, "lifetime_ps": 91, "percent_of_heat": 1.3}, {"branch": 2, "at": "q = (2/17, 0, 1/13)", "equivalent_wavevectors": 8, "frequency_cm-1": 19, "speed_km_per_s": 2.3, "lifetime_ps": 43, "percent_of_heat": 1.2}, {"branch": 2, "at": "q = (1/17, 0, 1/13)", "equivalent_wavevectors": 8, "frequency_cm-1": 11, "speed_km_per_s": 1.6, "lifetime_ps": 71, "percent_of_heat": 1.2}], "heat_capacity_weighted_anharmonic_linewidth_percent_of_frequency": 3.4, "cubic_forces_at_classical_thermal_displacements_percent_of_harmonic": 23, "four_phonon_percent_of_heat_carrying_phonons_scattering": 32, "tunnelling_percent_of_conductivity": 4}, "structure": {"cell": {"a": 3.963, "c": 5.744}, "sites": [["Hg", "1a", 0, 0, 0], ["Zn", "1c", 0.5, 0.5, 0.5], ["S", "2g", 0, 0.5, 0.28]], "relaxed_in": "r²SCAN", "starting_structure": "a calculated one from the Open Quantum Materials Database"}, "ground_state": {"method": "r²SCAN", "program": "dft", "energy_above_hull_meV_per_atom": 34, "magnetic_order": "none"}, "notes_on_the_results": {"notes": ["The conductivity would be 59% higher without four-phonon scattering, and 3% lower in the relaxation-time approximation.", "Our own correction for the longest sound waves, which phono3py's mesh samples poorly, gives 6% of the conductivity.", "Tunnelling isn't calculated again for the mean values without four-phonon scattering, with one isotope of each element and in grains, but is held at 0.10 W/(m K).", "By the fitted force constants, the lowest optical mode at Γ is 40 cm⁻¹, moving the atoms mostly perpendicular to c, with 47% of its kinetic energy on Zn, 34% on Hg and 19% on S; and the lowest mode of the waves that double the cell, at R, is 21 cm⁻¹, moving the atoms mostly perpendicular to c, with 94% of its kinetic energy on Hg. Under 40 cm⁻¹ the fit can be off by tens of cm⁻¹, and can hide a weak instability.", "A separate calculation of its harmonic spectrum, by frozen waves, found no imaginary mode at its own wavevectors.", "The remaining notes are on the crystal's structure and ground state.", "Learned potentials relaxed some other structures of this formula and put them higher, and DFT didn't calculate them, so one may still be lower.", "Without spin–orbit coupling, a narrow gap in r²SCAN of a compound of Sb, Te, Hg or Tl can be too wide as well as too narrow."]}, "run_times": {"this_property": ["Drawing of randomly displaced supercells: 1 s on 4 vCPUs (AMD EPYC).", "r²SCAN single point, 126 runs: from 6 s (16 atoms, 2×2×2 k-mesh) to 38 s (32 atoms, 12 k-points) on 4 vCPUs (AMD EPYC), summing to 37 min.", "r²SCAN single point, 6 runs: from 10 s (28 atoms, 20 k-points) to 23 s (32 atoms, 3×3×3 k-mesh) on 16 vCPUs (AMD EPYC), summing to 1.7 min.", "r²SCAN DFPT permittivity and Born charges with their ground state (4 atoms, 256 k-points, 864-point k-mesh for the density and further k-points of its own for the field's response): 61 s on 4 vCPUs (AMD EPYC).", "phono3py and FourPhonon, phonon Boltzmann transport with three-phonon scattering and randomly sampled four-phonon processes, after a fit of force constants to given forces (4 atoms, 3,757 three-phonon q-points): 2.6 min on 16 vCPUs (AMD EPYC).", "Together these used 3.7 vCPU-hours."]}}